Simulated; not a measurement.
{"material": "amorphous Al oxynitride with 47% N", "nominal_atomic_percent": {"Al": 45.16, "N": 25.78, "O": 29.07}, "how_its_cells_were_made": "The learned potential PET-MAD-S 1.6 cooled 6 melts of about 103 atoms (starting temperature 3400 to 4100 K) at 76 to 90 K/ps, with its pressure corrected to DFT's, to 45% of their starting temperature, and then to 300 K in a few ps. VASP, in r²SCAN+rVV10 without spin, then relaxed each glass's atoms and volume at 0 K. Springs kept the hot anions from pairing. So fast a quench leaves more disorder than a real glass has, and the composition may really crystallise or unmix.", "cells": 6, "density": {"method": "The volume that VASP's r²SCAN+rVV10 gave after the learned potential's quench.", "known_error": "It was 4% from the measured density (root mean square) in 45 oxide glasses and dense films.", "g_per_cm3": 3.11}, "thermal_conductivity": {"method": "Calculated by the harmonic theory of Allen and Feldman, in r²SCAN+rVV10 without spin, by our plane-wave PAW DFT code. That relaxed each cell's atoms again at its volume, to 0.003 eV/Å, and found its force constants by perturbation theory, at 500 eV and Γ. They were interpolated to 4×4×4 wavevectors, with the long-ranged forces of the Born charges. A mode's diffusivity sums its couplings to the others by the heat flux, and we gave that sum's delta function a Gaussian's standard deviation of 1.5 to 1.6 meV, which is four spacings of the lower half of the modes. The modes have Bose–Einstein statistics, and the structure is frozen at every temperature. Anharmonicity, the long free paths of sound waves, any electrons' heat and a film's interfaces are left out.", "known_error": "It usually reads low, and it failed its check on films. For about 55 bulk oxide glasses at room temperature, it gave a median 0.8 of the measured value, and 0.65 to 1.1 for eight in ten. About a quarter of those were measured as diffusivities, which we multiplied by our own heat capacities. For 19 oxide and nitride films the median was 0.8 too, but that range was 0.5 to 1.6, and it predicted the changes between one laboratory's films no better than assuming none. In–Zn and In–Ga–Zn oxides read 0.45 to 0.75, and no oxide of Hf or Zr could be checked. Other temperatures are nearly unchecked, and the cold values can be much lower still, as Si₃N₄'s was at 100 K.", "numerical_tests": "In tests on three to fourteen oxide cells each, other k-points, a higher cutoff or HSE06 moved the value at 300 K by under 2%. Twice the atoms moved Al₂O₃'s by 2%, and SiO₂'s by −1 ± 8%. VASP's force constants, with our own sum, agreed within 3% in two cells.", "cautions": ["Some of these results are doubtful; see the notes after them."], "at_300_k_w_per_m_k": 1.57, "its_standard_error_over_the_cells": 0.02, "by_cell_at_300_k_w_per_m_k": {"1": 1.51, "2": 1.58, "3": 1.63, "4": 1.58, "5": 1.53, "6": 1.61}, "thermal_diffusivity_at_300_k_mm2_per_s": 0.655, "by_temperature_w_per_m_k": {"100 K": 0.574, "150 K": 0.935, "200 K": 1.21, "250 K": 1.42, "300 K": 1.57, "400 K": 1.77, "500 K": 1.88, "600 K": 1.94}, "notes_on_the_results": {"cautions": ["In cell 5, the Bragg reflections are near or over our limit for a glass, so there may be some crystalline order.", "In every cell, halving or doubling the Gaussian changes the value at 100 K by 11 to 17%."]}}, "minimum_thermal_conductivity": {"method": "Cahill and Pohl's formula, for comparison, with the speeds of sound from Voigt's averages of VASP's r²SCAN+rVV10 elastic constants. For those a learned potential proposed how the ions follow a strain.", "known_error": "For about 75 oxides and nitrides, the value at 300 K was a median 1.0 times the measured one, and 0.7 to 1.6 for eight in ten. Such cells' Young's moduli average about a fifth under the measured ones, so the speeds are probably a tenth low.", "longitudinal_and_transverse_speeds_km_per_s": [8.94, 5.03], "at_300_k_w_per_m_k": 1.5, "at_high_temperature_w_per_m_k": 2.1}, "thermodynamics": {"method": "Our harmonic sums over the same r²SCAN+rVV10 modes of our DFT code, at constant volume.", "known_error": "They weren't checked against measurements. They leave out anharmonicity, expansion, the glass transition and the configurational entropy.", "heat_capacity_j_per_g_k": {"100 K": 0.199, "150 K": 0.371, "200 K": 0.53, "250 K": 0.664, "300 K": 0.771, "400 K": 0.918, "500 K": 1.01, "600 K": 1.06}, "vibrational_entropy_at_300_k_j_per_k_and_mole_of_atoms": 12.3, "zero_point_energy_mev_per_atom": 93.1}, "vibrations": {"method": "Our sums over the same harmonic r²SCAN+rVV10 modes and Allen–Feldman diffusivities of our DFT code, with the cells pooled. A participation ratio is 1 where all atoms share a mode's energy equally.", "known_error": "They weren't checked against measurements. In four cells of various glasses, VASP's wavenumbers agreed within about 5 cm⁻¹ (root mean square). So small a cell describes the lowest band poorly, and overstates a localised mode's participation ratio.", "columns": ["per cent of the modes", "their mean diffusivity in mm²/s", "per cent of the conductivity at 300 K", "their mean participation ratio at Γ", "per cent of the infrared intensity at Γ, by the Born charges of every cell"], "by_wavenumber_per_cm": {"0 to 100": [1.5, 1.993, 7.0, 0.17, 0.3], "100 to 200": [8.9, 0.946, 19.4, 0.47, 1.7], "200 to 300": [14.3, 0.788, 24.1, 0.48, 3.3], "300 to 400": [14.3, 0.723, 19.9, 0.48, 6.6], "400 to 500": [11.9, 0.607, 12.1, 0.47, 8.0], "500 to 600": [13.1, 0.453, 8.3, 0.44, 15.6], "600 to 700": [12.4, 0.317, 4.5, 0.38, 29.0], "700 to 800": [11.2, 0.263, 2.7, 0.28, 22.8], "800 to 900": [8.3, 0.258, 1.5, 0.23, 9.2], "900 to 1000": [3.7, 0.213, 0.4, 0.13, 2.7], "1000 to 1100": [0.4, 0.057, 0.0, 0.02, 0.7]}}, "dielectric_response": {"method": "Perturbation theory in r²SCAN+rVV10 by our DFT code, on a shifted 2×2×2 mesh, with the ions' part from the harmonic modes at Γ. One soft mode can dominate that part in a cell, so these are medians over every cell.", "known_error": "These weren't themselves checked against measurements. In 356 oxide cells both constants were a median 2% above those of a method in VASP, whose static constant erred by about 25% against measured oxides. That one was 1.6 to 1.8 times too high for five of nine films with much La or Zr, and only 0.4 to 0.6 of the four highest measured constants, those of Nb₂O₅, SrTa₂O₆, LaLuO₃ and a bismuth borate.", "electronic_dielectric_constant": 3.55, "static_dielectric_constant": 9.78, "mean_born_charges_e": {"Al": 2.67, "N": -2.34, "O": -2.06}}, "run_times": ["r²SCAN+rVV10 relaxation, perturbation theory with a field and Allen–Feldman sums in our DFT code, 6 runs (102 to 104 atoms): 302 to 402 s each on 16 vCPUs (AMD EPYC)."]}